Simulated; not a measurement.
{"formula": "LaFeCoC2", "space_group": "I-4m2", "property": "band gap", "method": {"name": "HSE06, without phonons or spin–orbit coupling", "program": "dft", "known_error": "In our tests HSE06 closed several narrow gaps, of up to 0.3 eV, and an optical one of 0.75 eV. A zero can also be false where the real crystal has a lower symmetry."}, "notes": ["The remaining notes are on the crystal's structure and ground state.", "r²SCAN puts the magnetic metals Cr, Fe and Co too low in energy beside many of their compounds, so one that has been made can seem unstable, most of all where that element is among its competing phases."], "structure": {"cell": {"a": 3.4, "c": 10.524}, "sites": [["La", "2a", 0, 0, 0], ["Fe", "2c", 0, 0.5, 0.25], ["Co", "2d", 0, 0.5, 0.75], ["C", "4e", 0, 0, 0.3362]], "relaxed_in": "r²SCAN", "starting_structure": "a calculated one from the Alexandria database"}, "values": {"band_gap_eV": 0.0}, "ground_state": {"method": "r²SCAN", "program": "dft", "energy_above_hull_meV_per_atom": 151, "band_gap_eV": 0.0, "magnetic_order": "none"}, "run_times": {"this_property": ["HSE06 single point with band energies (5 atoms, 243 k-points, bands at 6 k-points): 15 s on 16 vCPUs (AMD EPYC)."]}}